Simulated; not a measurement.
{"formula": "MnTiO3", "space_group": "R-3", "property": "the electronic and static permittivities, Born charges and optical vibrations at Γ", "method": {"name": "the dielectric response, starting from the crystal as relaxed in r²SCAN", "program": "our DFT code", "run_in": "PBEsol+U", "as_run": ["Perturbation theory here doesn't take r²SCAN with spin, so the crystal was relaxed again in PBEsol+U, with a U of 3.9 eV on Mn. Its cell is then 0.9% larger, and its gap on the k-mesh is 2.59 eV."], "in_general": "Perturbation theory gives the electronic permittivity and Born charges, without dispersion corrections. Where it can't take the ground state's functional, the crystal is relaxed in another. Harmonic vibrations give the ions' part. Against measurements, r²SCAN's electronic permittivity was typically 5% off (HSE06's 2%), at worst 31% high or 66% low, and the top frequency 3%. Across 120 crystals, r²SCAN's static permittivity was typically 4% off below 20, and 21% above. Our DFT code gives the electrons' response and force constants. A repeat uses VASP. Our own scripts take slopes where VASP gives only forces or Berry phases, impose symmetry and sum rules, find the modes, and apply Gonze and Lee's formulas.", "caveats": ["In our tests on other crystals, without a U, PBEsol's electronic permittivity was typically 10% above measurement, and more at narrow gaps."]}, "notes": ["Our DFT code calculated the response to a field and the vibrations at Γ by perturbation theory in PBEsol+U, for the relaxed crystal, in its magnetic order."], "structure": {"cell": {"a": 5.117, "c": 14.211}, "sites": [["Mn", "6c", 0, 0, 0.1421], ["Ti", "6c", 0, 0, 0.3532], ["O", "18f", 0.0151, 0.3747, 0.922]], "relaxed_in": "r²SCAN", "starting_structure": "a measured one from the Crystallography Open Database"}, "values": {"electronic_permittivity": 5.94, "static_permittivity": 23.1, "refractive_index": 2.436, "birefringence": 0.207, "lowest_optical_vibration_at_Γ_in_cm⁻¹": 160, "highest_vibration_at_Γ_without_the_longitudinal_shift_in_cm⁻¹": 669, "highest_vibration_at_Γ_with_the_longitudinal_shift_in_cm⁻¹": 730}, "notes_on_the_results": {"notes": ["Perturbation theory here doesn't take r²SCAN with spin, so the crystal was relaxed again in PBEsol+U, with a U of 3.9 eV on Mn. Its cell is then 0.9% larger, and its gap on the k-mesh is 2.59 eV. In our tests on other crystals, without a U, PBEsol's electronic permittivity was typically 10% above measurement, and more at narrow gaps.", "Electronic permittivity ε∞, with the ions held: 6.27 in the plane of a and b and 5.27 along c, with a mean of 5.94. Well below the gap and above the vibrations, the mean gives a refractive index of 2.436, and the birefringence is 0.207, with the lower index for a field along c.", "Born charges in e, as means over directions: Mn +2.67, Ti +4.97 (principal values +3.40, +5.76 and +5.76), O −2.55 (principal values −3.84, −2.44 and −1.36).", "Static permittivity, with the ions free and the cell held: 26.1 in the plane of a and b and 17.3 along c, with a mean of 23.1. Of the 17.2 that the ions add to the mean, 6.73 comes from the vibration at 276 cm⁻¹ (kinetic energy 72% O and 23% Ti), 3.00 from that at 215 cm⁻¹ (54% Mn and 42% O) and 2.33 from that at 394 cm⁻¹ (92% O). The lowest vibration that adds 0.1 or more is at 203 cm⁻¹ (57% Mn, 24% Ti and 19% O), and adds 2.02. The polar vibrations' mean frequency, weighted by what each adds and taken over inverse squares, is 274 cm⁻¹.", "Optical vibrations at Γ, without the longitudinal shift, run from 160 to 669 cm⁻¹, and number 27. The lowest one's kinetic energy is 89% Mn, and the highest one's 99% O. With the field that a long polar wave brings, the highest frequency in any direction is 730 cm⁻¹, and that vibration's kinetic energy is 69% O and 29% Ti."]}, "run_times": {"this_calculation": ["Our DFT code, PBEsol+U single point, 2 runs (10 atoms, spin-polarised): 6 s (98 k-points) and 23 s (432 k-points) on 4 vCPUs (AMD EPYC).", "Our DFT code, PBEsol+U relaxation (10 atoms, 98 k-points, spin-polarised, 6 steps): 61 s on 4 vCPUs (Intel Xeon).", "Our DFT code, PBEsol+U single point with band energies (10 atoms, 432 k-points, bands at 92 k-points, spin-polarised): 13 s on 16 vCPUs (AMD EPYC).", "Our DFT code, PBEsol+U single point with band energies, 2 runs (10 atoms, 432 k-points, spin-polarised): 26 s (bands at 37 k-points) and 27 s (bands at 52 k-points) on 4 vCPUs (AMD EPYC).", "Our DFT code, PBEsol+U DFPT Γ-point phonons, permittivity and Born charges with their ground state (10 atoms, 162 k-points, spin-polarised): 2.5 min on 16 vCPUs (AMD EPYC).", "Together these used 54 vCPU-minutes."]}}